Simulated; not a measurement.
{"material": "amorphous B₀.₉Dy₀.₁O₁.₅ on 4H-SiC", "family": "amorphous insulators on GaN and silicon carbide", "design": {"channel": "4H-SiC", "host": "B", "guest": "Dy", "share": 0.1, "nitrogen": 0}, "what": "one periodic stack of amorphous B₀.₉Dy₀.₁O₁.₅ and 4H-SiC(0001), with two interfaces", "formula": "Dy5B43C120H24O84Si120", "method": "Quenched from the melt with the learned potential PET-MAD, and partly relaxed in r²SCAN (our DFT code) with the channel's inner planes held. The barriers use this stack's line-up, HSE06 edges for the channel, and dielectric-dependent PBE0 edges for the vibrating glass. The channel is two mirrored halves, whose backs are capped with hydrogen and face each other across a gap.", "check_against_measurements": {"summary": "Barriers for holes were compared with 18 photoemission values from three groups, mostly of simple oxides on GaN. A change of insulator within one group's values was 0.63 eV off, against 1.03 eV for predicting no change, but among the metal oxides alone it was hardly better than predicting no change. Barriers for electrons failed the same check (1.6 eV off, no better than no change), and oxynitrides, the interface's own dipole and the other properties are unchecked.", "properties": {"barrier for holes": {"bar": "missed, with an error in a change of 0.63 eV, where 0.5 was allowed and predicting no change gives 1.03", "least_change_taken_as_resolved": "0.65 eV"}}, "failed": {"barrier for electrons": "an error in a change of 1.63 eV, against a bar of 0.50 and 1.60 for predicting no change"}}, "known_limit": "Against 12 measured cases on GaN and SiC, ten of this method's conduction edges were within about 0.8 eV, as often high as low. MgO's was about 3 eV too low, and that of an oxide of Al and Ti 1.5 eV too high. So a change in the barrier for electrons between insulators was no better than predicting none. Where our DFT code holds a lanthanide's 4f shell in the core, it uses pslibrary's PAW files with an added f projector. That projector was set by agreement with VASP, so a repeat in VASP isn't wholly independent.", "caveats": ["The learned potential treated Dy as Y. DFT has Dy with its 4f shell in the core, so the edges leave out any 4f levels.", "By our own rule, a cell is partly crystallised if its cations' strongest Bragg peak is over half a perfect crystal's. Glassy ones have 0.15 to 0.4 of it, and some lie between.", "The hybrid's gaps of these glasses can miss those of real films by about 2 eV either way. Silica's is 9.9 eV against a measured 8.9 (Afanas'ev and Stesmans, 2000), and MgO's barriers on GaN are 2.3 eV for holes and 0.1 for electrons, against a measured 1.2 and 2.8 (Supardan and colleagues, 2019)."], "quench_ps": 13.8, "partly_crystallised": false, "strongest_bragg_peak_of_the_cations": 0.13, "barriers_ev": {"electrons": 2.738, "holes": 3.378}, "r2scan_gap_at_one_k_point_ev": 2.917, "largest_force_left_ev_angstrom": 0.186, "structure_from_learned_potential": {"lattice_angstrom": [[9.228, 5.328, 0.0], [-9.228, 5.328, 0.0], [0.0, 0.0, 48.366]], "sites_fractional": [["Si", 0.0016, 0.5086, 0.5671], ["Si", 0.1713, 0.8361, 0.564], ["Si", 0.0067, 0.0093, 0.5673], ["Si", 0.1671, 0.3332, 0.5658], ["Si", 0.3326, 0.6633, 0.568], ["Si", 0.3341, 0.1651, 0.5655], ["Si", 0.4994, 0.499, 0.5669], ["Si", 0.6691, 0.832, 0.5661], ["Si", 0.5029, 0.0034, 0.5656], ["Si", 0.6622, 0.3265, 0.5672], ["Si", 0.8286, 0.6706, 0.5669], ["Si", 0.8326, 0.1668, 0.5667], ["C", 0.1689, 0.6677, 0.5531], ["C", 0.3368, 0.002, 0.552], ["C", 0.1699, 0.1691, 0.5527], ["C", 0.3329, 0.499, 0.5534], ["C", 0.5008, 0.8335, 0.555], ["C", 0.5004, 0.3324, 0.5538], ["C", 0.6644, 0.6657, 0.5526], ["C", 0.836, 0.0018, 0.5541], ["C", 0.6692, 0.1675, 0.5526], ["C", 0.8297, 0.5007, 0.5555], ["C", 0.0002, 0.8363, 0.5546], ["C", 0.9996, 0.3371, 0.5548], ["Si", 0.1673, 0.6663, 0.5144], ["Si", 0.3343, 0.0007, 0.5138], ["Si", 0.1674, 0.1671, 0.5142], ["Si", 0.3333, 0.4998, 0.5147], ["Si", 0.4998, 0.8329, 0.5151], ["Si", 0.5, 0.3332, 0.5147], ["Si", 0.666, 0.6662, 0.5142], ["Si", 0.8338, 0.0003, 0.5148], ["Si", 0.6672, 0.1669, 0.5142], ["Si", 0.8322, 0.4999, 0.5152], ["Si", 0.9995, 0.8341, 0.5148], ["Si", 0.9998, 0.3343, 0.515], ["C", 0.1667, 0.5, 0.5016], ["C", 0.3333, 0.8333, 0.5016], ["C", 0.1667, 1.0, 0.5016], ["C", 0.3333, 0.3333, 0.5016], ["C", 0.5, 0.6667, 0.5016], ["C", 0.5, 0.1667, 0.5016], ["C", 0.6667, 0.5, 0.5016], ["C", 0.8333, 0.8333, 0.5016], ["C", 0.6667, 1.0, 0.5016], ["C", 0.8333, 0.3333, 0.5016], ["C", 0.0, 0.6667, 0.5016], ["C", 0.0, 0.1667, 0.5016], ["Si", 0.1667, 0.5, 0.4625], ["Si", 0.3333, 0.8333, 0.4625], ["Si", 0.1667, 1.0, 0.4625], ["Si", 0.3333, 0.3333, 0.4625], ["Si", 0.5, 0.6667, 0.4625], ["Si", 0.5, 0.1667, 0.4625], ["Si", 0.6667, 0.5, 0.4625], ["Si", 0.8333, 0.8333, 0.4625], ["Si", 0.6667, 1.0, 0.4625], ["Si", 0.8333, 0.3333, 0.4625], ["Si", 0.0, 0.6667, 0.4625], ["Si", 0.0, 0.1667, 0.4625], ["C", 0.1667, 0.6667, 0.4494], ["C", 0.3333, 0.0, 0.4494], ["C", 0.1667, 0.1667, 0.4494], ["C", 0.3333, 0.5, 0.4494], ["C", 0.5, 0.8333, 0.4494], ["C", 0.5, 0.3333, 0.4494], ["C", 0.6667, 0.6667, 0.4494], ["C", 0.8333, 0.0, 0.4494], ["C", 0.6667, 0.1667, 0.4494], ["C", 0.8333, 0.5, 0.4494], ["C", 0.0, 0.8333, 0.4494], ["C", 0.0, 0.3333, 0.4494], ["Si", 0.1667, 0.6667, 0.4104], ["Si", 0.3333, 0.0, 0.4104], ["Si", 0.1667, 0.1667, 0.4104], ["Si", 0.3333, 0.5, 0.4104], ["Si", 0.5, 0.8333, 0.4104], ["Si", 0.5, 0.3333, 0.4104], ["Si", 0.6667, 0.6667, 0.4104], ["Si", 0.8333, 0.0, 0.4104], ["Si", 0.6667, 0.1667, 0.4104], ["Si", 0.8333, 0.5, 0.4104], ["Si", 0.0, 0.8333, 0.4104], ["Si", 0.0, 0.3333, 0.4104], ["C", 1.0, 0.5, 0.3975], ["C", 0.1667, 0.8333, 0.3975], ["C", 0.0, 0.0, 0.3975], ["C", 0.1667, 0.3333, 0.3975], ["C", 0.3333, 0.6667, 0.3975], ["C", 0.3333, 0.1667, 0.3975], ["C", 0.5, 0.5, 0.3975], ["C", 0.6667, 0.8333, 0.3975], ["C", 0.5, 1.0, 0.3975], ["C", 0.6667, 0.3333, 0.3975], ["C", 0.8333, 0.6667, 0.3975], ["C", 0.8333, 0.1667, 0.3975], ["Si", 1.0, 0.5, 0.3584], ["Si", 0.1667, 0.8333, 0.3584], ["Si", 0.0, 0.0, 0.3584], ["Si", 0.1667, 0.3333, 0.3584], ["Si", 0.3333, 0.6667, 0.3584], ["Si", 0.3333, 0.1667, 0.3584], ["Si", 0.5, 0.5, 0.3584], ["Si", 0.6667, 0.8333, 0.3584], ["Si", 0.5, 1.0, 0.3584], ["Si", 0.6667, 0.3333, 0.3584], ["Si", 0.8333, 0.6667, 0.3584], ["Si", 0.8333, 0.1667, 0.3584], ["C", 0.1667, 0.6667, 0.3453], ["C", 0.3333, 0.0, 0.3453], ["C", 0.1667, 0.1667, 0.3453], ["C", 0.3333, 0.5, 0.3453], ["C", 0.5, 0.8333, 0.3453], ["C", 0.5, 0.3333, 0.3453], ["C", 0.6667, 0.6667, 0.3453], ["C", 0.8333, 0.0, 0.3453], ["C", 0.6667, 0.1667, 0.3453], ["C", 0.8333, 0.5, 0.3453], ["C", 0.0, 0.8333, 0.3453], ["C", 0.0, 0.3333, 0.3453], ["H", 0.1667, 0.6667, 0.3232], ["H", 0.3333, 0.0, 0.3232], ["H", 0.1667, 0.1667, 0.3232], ["H", 0.3333, 0.5, 0.3232], ["H", 0.5, 0.8333, 0.3232], ["H", 0.5, 0.3333, 0.3232], ["H", 0.6667, 0.6667, 0.3232], ["H", 0.8333, 0.0, 0.3232], ["H", 0.6667, 0.1667, 0.3232], ["H", 0.8333, 0.5, 0.3232], ["H", 0.0, 0.8333, 0.3232], ["H", 0.0, 0.3333, 0.3232], ["Si", 0.9926, 0.5006, 0.0001], ["Si", 0.1687, 0.8327, 0.0025], ["Si", 0.0039, 0.9964, 0.9974], ["Si", 0.1702, 0.338, 0.0], ["Si", 0.3281, 0.6708, 0.0], ["Si", 0.3336, 0.1666, 0.0013], ["Si", 0.4942, 0.5003, 0.0005], ["Si", 0.6648, 0.8322, 0.9988], ["Si", 0.5004, 0.0029, 0.9987], ["Si", 0.6699, 0.3353, 0.0009], ["Si", 0.8305, 0.6692, 0.0022], ["Si", 0.8316, 0.1672, 0.9971], ["C", 0.1613, 0.6632, 0.014], ["C", 0.3344, 0.0012, 0.0138], ["C", 0.1649, 0.1667, 0.0122], ["C", 0.3319, 0.5049, 0.0135], ["C", 0.4993, 0.8348, 0.0121], ["C", 0.5011, 0.3354, 0.0127], ["C", 0.6619, 0.6662, 0.0133], ["C", 0.8358, 0.9998, 0.0103], ["C", 0.6673, 0.1677, 0.0128], ["C", 0.8308, 0.5019, 0.0143], ["C", 0.001, 0.8342, 0.0134], ["C", 0.9993, 0.3346, 0.0112], ["Si", 0.1655, 0.6653, 0.0526], ["Si", 0.3342, 0.0005, 0.0524], ["Si", 0.1654, 0.166, 0.0517], ["Si", 0.3331, 0.5014, 0.0522], ["Si", 0.5002, 0.8338, 0.0515], ["Si", 0.5005, 0.3338, 0.0521], ["Si", 0.6652, 0.6666, 0.0522], ["Si", 0.8341, 0.0003, 0.0508], ["Si", 0.6668, 0.1665, 0.0517], ["Si", 0.833, 0.5001, 0.0528], ["Si", 0.0003, 0.8342, 0.0523], ["Si", 0.9996, 0.3334, 0.0512], ["C", 0.1667, 0.5, 0.065], ["C", 0.3333, 0.8333, 0.065], ["C", 0.1667, 1.0, 0.065], ["C", 0.3333, 0.3333, 0.065], ["C", 0.5, 0.6667, 0.065], ["C", 0.5, 0.1667, 0.065], ["C", 0.6667, 0.5, 0.065], ["C", 0.8333, 0.8333, 0.065], ["C", 0.6667, 1.0, 0.065], ["C", 0.8333, 0.3333, 0.065], ["C", 0.0, 0.6667, 0.065], ["C", 0.0, 0.1667, 0.065], ["Si", 0.1667, 0.5, 0.1041], ["Si", 0.3333, 0.8333, 0.1041], ["Si", 0.1667, 1.0, 0.1041], ["Si", 0.3333, 0.3333, 0.1041], ["Si", 0.5, 0.6667, 0.1041], ["Si", 0.5, 0.1667, 0.1041], ["Si", 0.6667, 0.5, 0.1041], ["Si", 0.8333, 0.8333, 0.1041], ["Si", 0.6667, 1.0, 0.1041], ["Si", 0.8333, 0.3333, 0.1041], ["Si", 0.0, 0.6667, 0.1041], ["Si", 0.0, 0.1667, 0.1041], ["C", 0.1667, 0.6667, 0.1172], ["C", 0.3333, 0.0, 0.1172], ["C", 0.1667, 0.1667, 0.1172], ["C", 0.3333, 0.5, 0.1172], ["C", 0.5, 0.8333, 0.1172], ["C", 0.5, 0.3333, 0.1172], ["C", 0.6667, 0.6667, 0.1172], ["C", 0.8333, 0.0, 0.1172], ["C", 0.6667, 0.1667, 0.1172], ["C", 0.8333, 0.5, 0.1172], ["C", 0.0, 0.8333, 0.1172], ["C", 0.0, 0.3333, 0.1172], ["Si", 0.1667, 0.6667, 0.1562], ["Si", 0.3333, 0.0, 0.1562], ["Si", 0.1667, 0.1667, 0.1562], ["Si", 0.3333, 0.5, 0.1562], ["Si", 0.5, 0.8333, 0.1562], ["Si", 0.5, 0.3333, 0.1562], ["Si", 0.6667, 0.6667, 0.1562], ["Si", 0.8333, 0.0, 0.1562], ["Si", 0.6667, 0.1667, 0.1562], ["Si", 0.8333, 0.5, 0.1562], ["Si", 0.0, 0.8333, 0.1562], ["Si", 0.0, 0.3333, 0.1562], ["C", 1.0, 0.5, 0.1691], ["C", 0.1667, 0.8333, 0.1691], ["C", 0.0, 0.0, 0.1691], ["C", 0.1667, 0.3333, 0.1691], ["C", 0.3333, 0.6667, 0.1691], ["C", 0.3333, 0.1667, 0.1691], ["C", 0.5, 0.5, 0.1691], ["C", 0.6667, 0.8333, 0.1691], ["C", 0.5, 1.0, 0.1691], ["C", 0.6667, 0.3333, 0.1691], ["C", 0.8333, 0.6667, 0.1691], ["C", 0.8333, 0.1667, 0.1691], ["Si", 1.0, 0.5, 0.2082], ["Si", 0.1667, 0.8333, 0.2082], ["Si", 0.0, 0.0, 0.2082], ["Si", 0.1667, 0.3333, 0.2082], ["Si", 0.3333, 0.6667, 0.2082], ["Si", 0.3333, 0.1667, 0.2082], ["Si", 0.5, 0.5, 0.2082], ["Si", 0.6667, 0.8333, 0.2082], ["Si", 0.5, 1.0, 0.2082], ["Si", 0.6667, 0.3333, 0.2082], ["Si", 0.8333, 0.6667, 0.2082], ["Si", 0.8333, 0.1667, 0.2082], ["C", 0.1667, 0.6667, 0.2213], ["C", 0.3333, 0.0, 0.2213], ["C", 0.1667, 0.1667, 0.2213], ["C", 0.3333, 0.5, 0.2213], ["C", 0.5, 0.8333, 0.2213], ["C", 0.5, 0.3333, 0.2213], ["C", 0.6667, 0.6667, 0.2213], ["C", 0.8333, 0.0, 0.2213], ["C", 0.6667, 0.1667, 0.2213], ["C", 0.8333, 0.5, 0.2213], ["C", 0.0, 0.8333, 0.2213], ["C", 0.0, 0.3333, 0.2213], ["H", 0.1667, 0.6667, 0.2434], ["H", 0.3333, 0.0, 0.2434], ["H", 0.1667, 0.1667, 0.2434], ["H", 0.3333, 0.5, 0.2434], ["H", 0.5, 0.8333, 0.2434], ["H", 0.5, 0.3333, 0.2434], ["H", 0.6667, 0.6667, 0.2434], ["H", 0.8333, 0.0, 0.2434], ["H", 0.6667, 0.1667, 0.2434], ["H", 0.8333, 0.5, 0.2434], ["H", 0.0, 0.8333, 0.2434], ["H", 0.0, 0.3333, 0.2434], ["O", 0.5498, 0.9808, 0.6779], ["O", 0.2962, 0.4543, 0.8821], ["O", 0.8804, 0.4871, 0.6422], ["O", 0.3047, 0.6834, 0.9662], ["B", 0.0964, 0.7495, 0.914], ["O", 0.8009, 0.0152, 0.7202], ["O", 0.9502, 0.9285, 0.8422], ["O", 0.5751, 0.5182, 0.7694], ["O", 0.3394, 0.8595, 0.7706], ["O", 0.8059, 0.5371, 0.9323], ["O", 0.4998, 0.0091, 0.9656], ["B", 0.1833, 0.5835, 0.6722], ["B", 0.8164, 0.3715, 0.7603], ["O", 0.7373, 0.7268, 0.9274], ["B", 0.8495, 0.1336, 0.6268], ["O", 0.6839, 0.7039, 0.6406], ["B", 0.7015, 0.824, 0.9384], ["B", 0.9104, 0.4362, 0.6655], ["O", 0.8888, 0.7241, 0.8133], ["B", 0.3284, 0.1401, 0.9411], ["O", 0.9954, 0.0684, 0.7514], ["B", 0.7459, 0.7522, 0.6657], ["O", 0.8037, 0.032, 0.7825], ["O", 0.5394, 0.6987, 0.7457], ["B", 0.0801, 0.9419, 0.9412], ["O", 0.2151, 0.198, 0.6351], ["O", 0.8048, 0.2413, 0.766], ["O", 0.5927, 0.0074, 0.7607], ["O", 0.1446, 0.6945, 0.745], ["O", 0.0552, 0.686, 0.889], ["O", 0.3243, 0.6438, 0.601], ["O", 0.5007, 0.5003, 0.6002], ["O", 0.0321, 0.044, 0.6006], ["O", 0.6797, 0.15, 0.8318], ["O", 0.0175, 0.9742, 0.9634], ["O", 0.498, 0.9468, 0.8071], ["O", 0.5442, 0.5063, 0.7216], ["B", 0.3342, 0.4146, 0.9534], ["B", 0.8272, 0.4714, 0.9551], ["Dy", 0.6555, 0.1423, 0.9349], ["O", 0.7296, 0.4202, 0.7711], ["B", 0.0771, 0.7283, 0.6924], ["O", 0.4552, 0.1979, 0.9264], ["O", 0.4851, 0.2737, 0.7546], ["B", 0.2844, 0.8098, 0.7449], ["O", 0.2481, 0.6495, 0.8732], ["O", 0.3309, 0.391, 0.9261], ["O", 0.5134, 0.0265, 0.5993], ["O", 0.0058, 0.5399, 0.6003], ["B", 0.622, 0.0613, 0.6557], ["B", 0.1006, 0.593, 0.8769], ["O", 0.202, 0.3545, 0.9666], ["O", 0.7004, 0.3548, 0.9663], ["O", 0.6298, 0.2965, 0.7162], ["O", 0.8218, 0.1722, 0.9641], ["B", 0.7958, 0.6557, 0.9414], ["B", 0.4778, 0.9405, 0.7798], ["B", 0.6197, 0.5593, 0.6983], ["B", 0.8264, 0.6051, 0.8271], ["B", 0.4902, 0.2398, 0.7274], ["B", 0.2357, 0.7508, 0.9543], ["B", 0.5144, 0.285, 0.9029], ["O", 0.9851, 0.1761, 0.6351], ["O", 0.6981, 0.9297, 0.922], ["O", 0.1848, 0.8271, 0.9691], ["B", 0.0172, 0.5956, 0.7339], ["O", 0.3378, 0.1715, 0.9681], ["O", 0.8124, 0.6859, 0.6009], ["O", 0.0172, 0.02, 0.7056], ["O", 0.3638, 0.866, 0.7215], ["O", 0.231, 0.9821, 0.638], ["B", 0.7765, 0.0132, 0.8989], ["O", 0.8529, 0.9707, 0.8825], ["O", 0.0477, 0.4613, 0.6708], ["O", 0.1919, 0.8518, 0.5969], ["O", 0.7693, 0.4873, 0.839], ["O", 0.8185, 0.1579, 0.6004], ["B", 0.2607, 0.1109, 0.6235], ["B", 0.1587, 0.8503, 0.6232], ["B", 0.0909, 0.179, 0.6174], ["O", 0.9354, 0.4643, 0.7452], ["O", 0.5389, 0.9148, 0.8528], ["O", 0.567, 0.1418, 0.6423], ["B", 0.336, 0.5923, 0.8736], ["O", 0.095, 0.8648, 0.6891], ["B", 0.3619, 0.4013, 0.8987], ["O", 0.824, 0.6796, 0.9692], ["O", 0.9718, 0.6277, 0.7089], ["O", 0.4495, 0.3503, 0.8891], ["O", 0.378, 0.1502, 0.7116], ["B", 0.5667, 0.8048, 0.8547], ["O", 0.6613, 0.8215, 0.9652], ["O", 0.6408, 0.2895, 0.6009], ["O", 0.8, 0.3525, 0.6828], ["O", 0.1863, 0.714, 0.6805], ["O", 0.7718, 0.1353, 0.8957], ["O", 0.6836, 0.8191, 0.5998], ["B", 0.993, 0.9131, 0.6886], ["Dy", 0.7837, 0.3072, 0.8636], ["B", 0.9817, 0.5864, 0.6247], ["O", 0.3036, 0.5848, 0.6652], ["B", 0.727, 0.7338, 0.6133], ["O", 0.8884, 0.8495, 0.6687], ["B", 0.7371, 0.0977, 0.7697], ["O", 0.4785, 0.6731, 0.8657], ["O", 0.0577, 0.7258, 0.6353], ["B", 0.9222, 0.0212, 0.7758], ["Dy", 0.3484, 0.9877, 0.6846], ["O", 0.2028, 0.0487, 0.9284], ["O", 0.0211, 0.8113, 0.9272], ["O", 0.0036, 0.4625, 0.8683], ["O", 0.1607, 0.3172, 0.5999], ["B", 0.5796, 0.0117, 0.8304], ["B", 0.9339, 0.8724, 0.8163], ["Dy", 0.3392, 0.4927, 0.6278], ["B", 0.5954, 0.4014, 0.7653], ["O", 0.2077, 0.7396, 0.9268], ["B", 0.5759, 0.1558, 0.6135], ["O", 0.6559, 0.6985, 0.689], ["O", 0.3342, 0.1488, 0.5993], ["Dy", 0.5785, 0.8688, 0.7179], ["O", 0.6999, 0.8256, 0.8453], ["O", 0.6683, 0.483, 0.683], ["O", 0.6383, 0.2907, 0.8961], ["O", 0.9671, 0.9491, 0.793], ["B", 0.6967, 0.3779, 0.6938], ["O", 0.7431, 0.0651, 0.6461], ["B", 0.5493, 0.58, 0.7465], ["O", 0.9605, 0.5083, 0.9661], ["B", 0.8323, 0.9091, 0.8571], ["B", 0.9324, 0.0376, 0.7257], ["O", 0.4673, 0.4894, 0.9667]]}, "structure_after_r2scan": {"lattice_angstrom": [[9.228, 5.328, 0.0], [-9.228, 5.328, 0.0], [0.0, 0.0, 48.366]], "sites_fractional": [["Si", 0.0006, 0.5052, 0.5671], ["Si", 0.1684, 0.8333, 0.5639], ["Si", 0.0051, 0.0071, 0.567], ["Si", 0.1663, 0.3311, 0.5657], ["Si", 0.3311, 0.6621, 0.5679], ["Si", 0.3324, 0.1625, 0.5656], ["Si", 0.4993, 0.4978, 0.5669], ["Si", 0.6687, 0.8304, 0.5661], ["Si", 0.5012, 0.0008, 0.5656], ["Si", 0.6611, 0.3245, 0.5676], ["Si", 0.8289, 0.669, 0.5667], ["Si", 0.8313, 0.1644, 0.5666], ["C", 0.1672, 0.6657, 0.5531], ["C", 0.3349, 0.9993, 0.5522], ["C", 0.169, 0.1673, 0.5527], ["C", 0.3324, 0.4978, 0.5536], ["C", 0.5001, 0.8318, 0.5551], ["C", 0.4993, 0.3305, 0.5542], ["C", 0.6643, 0.6643, 0.5526], ["C", 0.8348, 0.0001, 0.554], ["C", 0.6681, 0.1658, 0.5528], ["C", 0.8291, 0.4986, 0.5557], ["C", 0.9992, 0.835, 0.5543], ["C", 0.9988, 0.3347, 0.5549], ["Si", 0.167, 0.6659, 0.5144], ["Si", 0.3341, 0.0002, 0.5139], ["Si", 0.1673, 0.1668, 0.5141], ["Si", 0.3332, 0.4995, 0.5147], ["Si", 0.4998, 0.8327, 0.5151], ["Si", 0.4999, 0.3328, 0.5148], ["Si", 0.6659, 0.6659, 0.5143], ["Si", 0.8336, 1.0, 0.5147], ["Si", 0.667, 0.1666, 0.5143], ["Si", 0.8319, 0.4993, 0.5153], ["Si", 0.9992, 0.8339, 0.5147], ["Si", 0.9997, 0.3339, 0.515], ["C", 0.1667, 0.5, 0.5016], ["C", 0.3333, 0.8333, 0.5016], ["C", 0.1667, 1.0, 0.5016], ["C", 0.3333, 0.3333, 0.5016], ["C", 0.5, 0.6667, 0.5016], ["C", 0.5, 0.1667, 0.5016], ["C", 0.6667, 0.5, 0.5016], ["C", 0.8333, 0.8333, 0.5016], ["C", 0.6667, 1.0, 0.5016], ["C", 0.8333, 0.3333, 0.5016], ["C", 0.0, 0.6667, 0.5016], ["C", 0.0, 0.1667, 0.5016], ["Si", 0.1667, 0.5, 0.4625], ["Si", 0.3333, 0.8333, 0.4625], ["Si", 0.1667, 1.0, 0.4625], ["Si", 0.3333, 0.3333, 0.4625], ["Si", 0.5, 0.6667, 0.4625], ["Si", 0.5, 0.1667, 0.4625], ["Si", 0.6667, 0.5, 0.4625], ["Si", 0.8333, 0.8333, 0.4625], ["Si", 0.6667, 1.0, 0.4625], ["Si", 0.8333, 0.3333, 0.4625], ["Si", 0.0, 0.6667, 0.4625], ["Si", 0.0, 0.1667, 0.4625], ["C", 0.1667, 0.6667, 0.4494], ["C", 0.3333, 0.0, 0.4494], ["C", 0.1667, 0.1667, 0.4494], ["C", 0.3333, 0.5, 0.4494], ["C", 0.5, 0.8333, 0.4494], ["C", 0.5, 0.3333, 0.4494], ["C", 0.6667, 0.6667, 0.4494], ["C", 0.8333, 0.0, 0.4494], ["C", 0.6667, 0.1667, 0.4494], ["C", 0.8333, 0.5, 0.4494], ["C", 0.0, 0.8333, 0.4494], ["C", 0.0, 0.3333, 0.4494], ["Si", 0.1667, 0.6667, 0.4104], ["Si", 0.3333, 0.0, 0.4104], ["Si", 0.1667, 0.1667, 0.4104], ["Si", 0.3333, 0.5, 0.4104], ["Si", 0.5, 0.8333, 0.4104], ["Si", 0.5, 0.3333, 0.4104], ["Si", 0.6667, 0.6667, 0.4104], ["Si", 0.8333, 0.0, 0.4104], ["Si", 0.6667, 0.1667, 0.4104], ["Si", 0.8333, 0.5, 0.4104], ["Si", 0.0, 0.8333, 0.4104], ["Si", 0.0, 0.3333, 0.4104], ["C", 1.0, 0.5, 0.3975], ["C", 0.1667, 0.8333, 0.3975], ["C", 0.0, 0.0, 0.3975], ["C", 0.1667, 0.3333, 0.3975], ["C", 0.3333, 0.6667, 0.3975], ["C", 0.3333, 0.1667, 0.3975], ["C", 0.5, 0.5, 0.3975], ["C", 0.6667, 0.8333, 0.3975], ["C", 0.5, 1.0, 0.3975], ["C", 0.6667, 0.3333, 0.3975], ["C", 0.8333, 0.6667, 0.3975], ["C", 0.8333, 0.1667, 0.3975], ["Si", 1.0, 0.5, 0.3584], ["Si", 0.1667, 0.8333, 0.3584], ["Si", 0.0, 0.0, 0.3584], ["Si", 0.1667, 0.3333, 0.3584], ["Si", 0.3333, 0.6667, 0.3584], ["Si", 0.3333, 0.1667, 0.3584], ["Si", 0.5, 0.5, 0.3584], ["Si", 0.6667, 0.8333, 0.3584], ["Si", 0.5, 1.0, 0.3584], ["Si", 0.6667, 0.3333, 0.3584], ["Si", 0.8333, 0.6667, 0.3584], ["Si", 0.8333, 0.1667, 0.3584], ["C", 0.1667, 0.6667, 0.3453], ["C", 0.3333, 0.0, 0.3453], ["C", 0.1667, 0.1667, 0.3453], ["C", 0.3333, 0.5, 0.3453], ["C", 0.5, 0.8333, 0.3453], ["C", 0.5, 0.3333, 0.3453], ["C", 0.6667, 0.6667, 0.3453], ["C", 0.8333, 0.0, 0.3453], ["C", 0.6667, 0.1667, 0.3453], ["C", 0.8333, 0.5, 0.3453], ["C", 0.0, 0.8333, 0.3453], ["C", 0.0, 0.3333, 0.3453], ["H", 0.1667, 0.6667, 0.3232], ["H", 0.3333, 0.0, 0.3232], ["H", 0.1667, 0.1667, 0.3232], ["H", 0.3333, 0.5, 0.3232], ["H", 0.5, 0.8333, 0.3232], ["H", 0.5, 0.3333, 0.3232], ["H", 0.6667, 0.6667, 0.3232], ["H", 0.8333, 0.0, 0.3232], ["H", 0.6667, 0.1667, 0.3232], ["H", 0.8333, 0.5, 0.3232], ["H", 0.0, 0.8333, 0.3232], ["H", 0.0, 0.3333, 0.3232], ["Si", 0.9942, 0.5, 0.0003], ["Si", 0.1695, 0.8322, 0.0027], ["Si", 0.005, 0.9952, 0.9973], ["Si", 0.1709, 0.3368, 0.0], ["Si", 0.3294, 0.6698, 0.0004], ["Si", 0.3351, 0.1662, 0.0012], ["Si", 0.4952, 0.4997, 0.0007], ["Si", 0.6651, 0.8306, 0.9994], ["Si", 0.5011, 0.0016, 0.999], ["Si", 0.6706, 0.3342, 0.0011], ["Si", 0.8313, 0.6681, 0.0024], ["Si", 0.8332, 0.1663, 0.9976], ["C", 0.1623, 0.6628, 0.0142], ["C", 0.3351, 0.001, 0.0138], ["C", 0.166, 0.1658, 0.0121], ["C", 0.3324, 0.504, 0.0136], ["C", 0.5002, 0.8339, 0.0123], ["C", 0.502, 0.3347, 0.0127], ["C", 0.663, 0.6652, 0.0135], ["C", 0.8366, 0.9986, 0.0104], ["C", 0.6681, 0.1668, 0.0129], ["C", 0.8317, 0.5012, 0.0144], ["C", 0.0018, 0.8332, 0.0134], ["C", 0.0007, 0.334, 0.0113], ["Si", 0.1654, 0.6651, 0.0526], ["Si", 0.3342, 0.0005, 0.0523], ["Si", 0.1655, 0.1657, 0.0516], ["Si", 0.3331, 0.5013, 0.0522], ["Si", 0.5002, 0.8335, 0.0516], ["Si", 0.5008, 0.3337, 0.052], ["Si", 0.6651, 0.6661, 0.0523], ["Si", 0.8344, 0.9999, 0.0508], ["Si", 0.6667, 0.1663, 0.0517], ["Si", 0.833, 0.5, 0.0527], ["Si", 0.0005, 0.8339, 0.0523], ["Si", 0.0001, 0.3334, 0.0513], ["C", 0.1667, 0.5, 0.065], ["C", 0.3333, 0.8333, 0.065], ["C", 0.1667, 1.0, 0.065], ["C", 0.3333, 0.3333, 0.065], ["C", 0.5, 0.6667, 0.065], ["C", 0.5, 0.1667, 0.065], ["C", 0.6667, 0.5, 0.065], ["C", 0.8333, 0.8333, 0.065], ["C", 0.6667, 1.0, 0.065], ["C", 0.8333, 0.3333, 0.065], ["C", 0.0, 0.6667, 0.065], ["C", 0.0, 0.1667, 0.065], ["Si", 0.1667, 0.5, 0.1041], ["Si", 0.3333, 0.8333, 0.1041], ["Si", 0.1667, 1.0, 0.1041], ["Si", 0.3333, 0.3333, 0.1041], ["Si", 0.5, 0.6667, 0.1041], ["Si", 0.5, 0.1667, 0.1041], ["Si", 0.6667, 0.5, 0.1041], ["Si", 0.8333, 0.8333, 0.1041], ["Si", 0.6667, 1.0, 0.1041], ["Si", 0.8333, 0.3333, 0.1041], ["Si", 0.0, 0.6667, 0.1041], ["Si", 0.0, 0.1667, 0.1041], ["C", 0.1667, 0.6667, 0.1172], ["C", 0.3333, 0.0, 0.1172], ["C", 0.1667, 0.1667, 0.1172], ["C", 0.3333, 0.5, 0.1172], ["C", 0.5, 0.8333, 0.1172], ["C", 0.5, 0.3333, 0.1172], ["C", 0.6667, 0.6667, 0.1172], ["C", 0.8333, 0.0, 0.1172], ["C", 0.6667, 0.1667, 0.1172], ["C", 0.8333, 0.5, 0.1172], ["C", 0.0, 0.8333, 0.1172], ["C", 0.0, 0.3333, 0.1172], ["Si", 0.1667, 0.6667, 0.1562], ["Si", 0.3333, 0.0, 0.1562], ["Si", 0.1667, 0.1667, 0.1562], ["Si", 0.3333, 0.5, 0.1562], ["Si", 0.5, 0.8333, 0.1562], ["Si", 0.5, 0.3333, 0.1562], ["Si", 0.6667, 0.6667, 0.1562], ["Si", 0.8333, 0.0, 0.1562], ["Si", 0.6667, 0.1667, 0.1562], ["Si", 0.8333, 0.5, 0.1562], ["Si", 0.0, 0.8333, 0.1562], ["Si", 0.0, 0.3333, 0.1562], ["C", 1.0, 0.5, 0.1691], ["C", 0.1667, 0.8333, 0.1691], ["C", 0.0, 0.0, 0.1691], ["C", 0.1667, 0.3333, 0.1691], ["C", 0.3333, 0.6667, 0.1691], ["C", 0.3333, 0.1667, 0.1691], ["C", 0.5, 0.5, 0.1691], ["C", 0.6667, 0.8333, 0.1691], ["C", 0.5, 1.0, 0.1691], ["C", 0.6667, 0.3333, 0.1691], ["C", 0.8333, 0.6667, 0.1691], ["C", 0.8333, 0.1667, 0.1691], ["Si", 1.0, 0.5, 0.2082], ["Si", 0.1667, 0.8333, 0.2082], ["Si", 0.0, 0.0, 0.2082], ["Si", 0.1667, 0.3333, 0.2082], ["Si", 0.3333, 0.6667, 0.2082], ["Si", 0.3333, 0.1667, 0.2082], ["Si", 0.5, 0.5, 0.2082], ["Si", 0.6667, 0.8333, 0.2082], ["Si", 0.5, 1.0, 0.2082], ["Si", 0.6667, 0.3333, 0.2082], ["Si", 0.8333, 0.6667, 0.2082], ["Si", 0.8333, 0.1667, 0.2082], ["C", 0.1667, 0.6667, 0.2213], ["C", 0.3333, 0.0, 0.2213], ["C", 0.1667, 0.1667, 0.2213], ["C", 0.3333, 0.5, 0.2213], ["C", 0.5, 0.8333, 0.2213], ["C", 0.5, 0.3333, 0.2213], ["C", 0.6667, 0.6667, 0.2213], ["C", 0.8333, 0.0, 0.2213], ["C", 0.6667, 0.1667, 0.2213], ["C", 0.8333, 0.5, 0.2213], ["C", 0.0, 0.8333, 0.2213], ["C", 0.0, 0.3333, 0.2213], ["H", 0.1667, 0.6667, 0.2434], ["H", 0.3333, 0.0, 0.2434], ["H", 0.1667, 0.1667, 0.2434], ["H", 0.3333, 0.5, 0.2434], ["H", 0.5, 0.8333, 0.2434], ["H", 0.5, 0.3333, 0.2434], ["H", 0.6667, 0.6667, 0.2434], ["H", 0.8333, 0.0, 0.2434], ["H", 0.6667, 0.1667, 0.2434], ["H", 0.8333, 0.5, 0.2434], ["H", 0.0, 0.8333, 0.2434], ["H", 0.0, 0.3333, 0.2434], ["O", 0.5489, 0.9695, 0.6776], ["O", 0.3414, 0.4888, 0.885], ["O", 0.9054, 0.4672, 0.6447], ["O", 0.3069, 0.6825, 0.9666], ["B", 0.1047, 0.7515, 0.914], ["O", 0.7952, 0.9934, 0.7224], ["O", 0.9574, 0.8995, 0.8484], ["O", 0.5462, 0.4931, 0.7685], ["O", 0.3417, 0.8867, 0.7706], ["O", 0.8083, 0.5351, 0.9324], ["O", 0.5016, 0.0067, 0.9658], ["B", 0.1993, 0.5752, 0.6745], ["B", 0.8037, 0.3664, 0.7622], ["O", 0.7374, 0.7225, 0.928], ["B", 0.8489, 0.131, 0.6265], ["O", 0.6884, 0.7017, 0.6404], ["B", 0.7036, 0.8199, 0.9396], ["B", 0.9311, 0.4201, 0.6689], ["O", 0.8675, 0.7127, 0.8143], ["B", 0.3346, 0.1412, 0.9409], ["O", 0.9776, 0.0168, 0.7544], ["B", 0.7556, 0.7455, 0.6649], ["O", 0.7963, 0.028, 0.7819], ["O", 0.5202, 0.6755, 0.7426], ["B", 0.0848, 0.9415, 0.9412], ["O", 0.2103, 0.1886, 0.6352], ["O", 0.8052, 0.2397, 0.765], ["O", 0.5927, 0.0051, 0.7577], ["O", 0.1467, 0.699, 0.7489], ["O", 0.0669, 0.6861, 0.889], ["O", 0.3209, 0.6424, 0.6011], ["O", 0.5021, 0.5011, 0.6003], ["O", 0.0291, 0.0413, 0.6005], ["O", 0.7025, 0.1482, 0.8366], ["O", 0.0203, 0.9723, 0.9633], ["O", 0.5226, 0.0382, 0.8021], ["O", 0.5606, 0.4968, 0.721], ["B", 0.3355, 0.4095, 0.9537], ["B", 0.8302, 0.4691, 0.9553], ["Dy", 0.661, 0.1385, 0.9359], ["O", 0.7007, 0.3935, 0.773], ["B", 0.0869, 0.7172, 0.6934], ["O", 0.4615, 0.195, 0.9261], ["O", 0.4677, 0.2547, 0.7515], ["B", 0.2824, 0.8195, 0.7459], ["O", 0.2726, 0.6667, 0.8747], ["O", 0.3337, 0.3776, 0.9267], ["O", 0.5097, 0.0224, 0.5995], ["O", 0.0037, 0.528, 0.6006], ["B", 0.6212, 0.0531, 0.6554], ["B", 0.1231, 0.6001, 0.8778], ["O", 0.2031, 0.3525, 0.9666], ["O", 0.7034, 0.3523, 0.9664], ["O", 0.6338, 0.2834, 0.7166], ["O", 0.826, 0.1714, 0.9646], ["B", 0.7954, 0.6507, 0.9419], ["B", 0.4825, 0.976, 0.7772], ["B", 0.6408, 0.553, 0.6982], ["B", 0.8269, 0.5951, 0.8282], ["B", 0.4892, 0.2319, 0.7244], ["B", 0.2403, 0.7518, 0.9547], ["B", 0.5317, 0.289, 0.9041], ["O", 0.9853, 0.177, 0.6348], ["O", 0.7083, 0.9316, 0.9239], ["O", 0.1875, 0.827, 0.9692], ["B", 0.0197, 0.5985, 0.7374], ["O", 0.3446, 0.1748, 0.9679], ["O", 0.8144, 0.6846, 0.6007], ["O", 0.0092, 0.9905, 0.7082], ["O", 0.3573, 0.8663, 0.7218], ["O", 0.2255, 0.9725, 0.638], ["B", 0.8002, 0.0178, 0.9024], ["O", 0.885, 0.9755, 0.8885], ["O", 0.0675, 0.4484, 0.6758], ["O", 0.18, 0.843, 0.5969], ["O", 0.7882, 0.4802, 0.8404], ["O", 0.8151, 0.1532, 0.6003], ["B", 0.2554, 0.1025, 0.6234], ["B", 0.153, 0.839, 0.6235], ["B", 0.0899, 0.1756, 0.6173], ["O", 0.9259, 0.4794, 0.7512], ["O", 0.5223, 0.895, 0.8386], ["O", 0.5639, 0.1333, 0.6427], ["B", 0.3716, 0.6229, 0.8762], ["O", 0.0993, 0.8509, 0.6892], ["B", 0.3887, 0.4153, 0.9007], ["O", 0.8262, 0.677, 0.9693], ["O", 0.9842, 0.6198, 0.7107], ["O", 0.4796, 0.3682, 0.891], ["O", 0.3851, 0.1545, 0.706], ["B", 0.5869, 0.8338, 0.8529], ["O", 0.6577, 0.8136, 0.9658], ["O", 0.6385, 0.2856, 0.6015], ["O", 0.8173, 0.3381, 0.6859], ["O", 0.1953, 0.7035, 0.6813], ["O", 0.7953, 0.1389, 0.8978], ["O", 0.6837, 0.8166, 0.5999], ["B", 0.995, 0.8963, 0.6889], ["Dy", 0.8099, 0.3095, 0.8667], ["B", 0.9909, 0.5711, 0.6261], ["O", 0.3216, 0.584, 0.6663], ["B", 0.7281, 0.7314, 0.6129], ["O", 0.8987, 0.8424, 0.6676], ["B", 0.7362, 0.0949, 0.7676], ["O", 0.5151, 0.7174, 0.8699], ["O", 0.0614, 0.7122, 0.6364], ["B", 0.9074, 0.0011, 0.7787], ["Dy", 0.3491, 0.9807, 0.6818], ["O", 0.2085, 0.0483, 0.9286], ["O", 0.0279, 0.8113, 0.9269], ["O", 0.033, 0.4663, 0.8696], ["O", 0.1625, 0.3149, 0.5999], ["B", 0.59, 0.0316, 0.8262], ["B", 0.9253, 0.8604, 0.8214], ["Dy", 0.3385, 0.4918, 0.6267], ["B", 0.5712, 0.3786, 0.7645], ["O", 0.2164, 0.7434, 0.9271], ["B", 0.5735, 0.1512, 0.6136], ["O", 0.6716, 0.6881, 0.6887], ["O", 0.3308, 0.1425, 0.5995], ["Dy", 0.5698, 0.8598, 0.7177], ["O", 0.732, 0.8822, 0.8487], ["O", 0.6991, 0.4805, 0.6846], ["O", 0.6543, 0.2896, 0.8977], ["O", 0.9512, 0.9535, 0.8009], ["B", 0.714, 0.3673, 0.6953], ["O", 0.7437, 0.0604, 0.6461], ["B", 0.5378, 0.5614, 0.7448], ["O", 0.9634, 0.5072, 0.9662], ["B", 0.857, 0.9189, 0.8627], ["B", 0.9215, 0.0032, 0.7281], ["O", 0.4682, 0.4888, 0.9668]]}, "definitions": "The barrier for holes is the channel's valence edge less the insulator's, and that for electrons is the insulator's conduction edge less the channel's. By our own rule, the glass's valence edge passes over one filled level for every 20 anions, which in oxides usually puts it 0.2 to 0.7 eV under the highest, and with nitrogen can put it further. Its conduction edge passes over up to as many empty levels that are spread over fewer than ten atoms.", "run_times": ["r²SCAN and HSE06 on the channel's crystal in our DFT code (8 atoms): 8 s on 16 vCPUs (Intel Xeon).", "melt, quench and vibrations of the glass with PET-MAD, 6 runs (125 atoms): 2,662 to 3,366 s each on 4 vCPUs (AMD EPYC).", "r²SCAN relaxation of the glass in our DFT code, 6 runs (125 atoms): 590 to 1,026 s each on 16 vCPUs (Intel Xeon).", "levels of the glass in our DFT code, once with HSE06 and twice with dielectric-dependent PBE0, 6 runs (125 atoms): 305 to 611 s each on 16 vCPUs (Intel Xeon).", "melt and quench of the insulator on the channel with PET-MAD, 10 runs (300 atoms): 1,285 to 2,053 s each on 16 vCPUs (AMD EPYC).", "r²SCAN relaxation of the stack in our DFT code, 10 runs (396 atoms): 357 to 697 s each on 16 vCPUs (Intel Xeon)."]}